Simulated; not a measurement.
{"formula": "Ag2AlBS4", "space_group": "I-4", "property": "orbital make-up of the electronic states", "method": {"name": "r²SCAN, with Löwdin's projections of the states", "program": "our DFT code", "known_error": "In our tests on 61 crystals, our DFT code and VASP agreed within 0.05 eV on a centre and 1 point on a share nine times in ten, but another choice of orbitals often changes a share by 10 to 60% of itself, and typically moves a centre by 0.1 eV, or by 0.3 for an early metal's d and 0.7 for a metal's p."}, "notes": ["Our DFT code projects the states on free atoms' orbitals, made orthogonal by Löwdin's method, and our own script averages over energy, so counts and shares are approximate.", "A shell's centre is the mean energy of the middle 80% of its filled states, over all its element's atoms, and its marks are the means around their 10% and 90% points. Its count includes its share of the bonds, so a formally empty shell has one too.", "Energies are from the valence-band top, and states are counted down to −12 eV, or −17 for Al 3p, B 2p and S 3p. A shell may have gaps between its marks, so its centre is a mean and needn't be a level. Weight in a distant band can pull a mark far out, and the centre too.", "The shares of the highest filled and the lowest empty state are means over any states that are degenerate with them. Those within 0.3 eV can differ, since a flatter band nearby can outweigh that state.", "The remaining notes are on the crystal's structure and ground state.", "r²SCAN puts Cu's and Ag's filled d levels too high, so such a compound's gap is typically 0.6 to 1.1 eV too narrow, and can close."], "caution": "Some of these results are doubtful; see the notes after them.", "values": {"filled_shells": {"Ag 4d": {"electrons_per_atom": 9.8, "centre_eV": -3.04, "lower_mark_eV": -4.3, "upper_mark_eV": -1.2}, "Al 3p": {"electrons_per_atom": 1.6, "centre_eV": null, "lower_mark_eV": null, "upper_mark_eV": -1.8}, "B 2p": {"electrons_per_atom": 2.3, "centre_eV": null, "lower_mark_eV": null, "upper_mark_eV": -2.9}, "S 3p": {"electrons_per_atom": 4.7, "centre_eV": -3.39, "lower_mark_eV": -6.4, "upper_mark_eV": -0.6}}, "shares_within_0.3_eV_of_the_valence_band_top_percent": {"S 3p": 66, "Ag 4d": 29, "Al 3p": 1, "the rest": 4}, "shares_within_0.3_eV_of_the_conduction_band_bottom_percent": {"Al 3p": 9, "B 2p": 7, "S 3p": 5, "Ag 4d": 1, "the rest": 78}, "shares_of_the_highest_filled_state_percent": {"S 3p": 69, "Ag 4d": 27, "Al 3p": 1, "the rest": 3}, "shares_of_the_lowest_empty_state_percent": {"S 3p": 1, "Ag 4d": 1, "the rest": 99}}, "structure": {"cell": {"a": 5.59, "c": 9.546}, "sites": [["Ag", "2a", 0, 0, 0], ["Ag", "2c", 0, 0.5, 0.25], ["Al", "2b", 0, 0, 0.5], ["B", "2d", 0, 0.5, 0.75], ["S", "8g", 0.1821, 0.2784, 0.6353]], "relaxed_in": "r²SCAN", "starting_structure": "a calculated one from the Alexandria database"}, "ground_state": {"method": "r²SCAN", "program": "our DFT code", "energy_above_hull_meV_per_atom": 28, "magnetic_order": "none"}, "notes_on_the_results": {"notes": ["Part of Al 3p lies far down, among the s bands, which pull its lower mark down to −13.9 eV, and can pull its centre too, which comes out at −6.75 eV, so neither is given as a value.", "Part of B 2p lies far down, among the s bands, which pull its lower mark down to −13.4 eV, and can pull its centre too, which comes out at −7.26 eV, so neither is given as a value.", "The rest of the states lies in shells that aren't named, such as most elements' outer s, or in no orbital, as between the atoms. At the conduction-band bottom it is so large that the named shells are a poor description. Most metals' empty p shells aren't projected on, so their neighbours' counts and shares take in part of that weight."]}, "run_times": {"this_property": ["Our DFT code, r²SCAN single point with density of states (8 atoms, 6×6×6 k-mesh, 12×12×12 k-mesh for the density of states): 16 s on 16 vCPUs (AMD EPYC)."]}}